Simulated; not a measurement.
{"formula": "Ba2SrSc2O6", "space_group": "I4/mmm", "property": "phonon spectrum", "method": {"name": "harmonic phonons by finite displacements in r²SCAN", "program": "The DFT code for the forces and phonopy 4.13 for the interpolation, with our own scripts for the force constants and sums", "known_error": "In our tests of r²SCAN on insulators without moments, the highest optical frequency at Γ, without any longitudinal shift, was typically 1.3% from the measured one (91 crystals) and the entropy at 298 K 1.2% (62), with nine in ten within about 6 and 4%, but one soft polar mode was 30% too low."}, "notes": ["The force constants are from frozen waves at 10 distinct wavevectors, on a superlattice that is at least 11 Å across.", "The LO–TO splitting is from Born charges and ε∞ found by perturbation theory with r²SCAN.", "The optical frequencies at Γ are without the shift of the longitudinal modes.", "The sums over the modes are given whether or not the crystal survives to each temperature, and leave out anharmonicity and thermal expansion.", "An instability between the calculated wavevectors could be missed, as could a weak one to a uniform strain.", "The Debye temperature is that of a Debye spectrum with the same mean frequency, and can lie far from the usual one, which rests on the sound waves.", "The dispersion's lines are in the reciprocal axes of the conventional cell, and run from Γ up to the wave that doubles the primitive cell. At ζ = 0 the longitudinal modes have their shift for that direction.", "Wavevectors q are in the reciprocal axes of the conventional cell.", "The remaining notes are on the crystal's structure and ground state.", "The gap in r²SCAN is typically 20 to 30% too narrow, by our tests."], "values": {"has_imaginary_modes": false, "highest_frequency_cm-1": 681, "optical_frequencies_at_gamma_cm-1": [69, 69, 101, 101, 132, 137, 142, 142, 165, 165, 184, 185, 200, 220, 220, 229, 229, 264, 304, 304, 309, 309, 392, 427, 478, 478, 483, 483, 576, 619], "highest_longitudinal_frequency_at_gamma_cm-1": 662, "frequencies_at_zone_boundary_cm-1": {"q = (0, 0, 1)": [43, 43, 45, 45, 81, 93, 102, 102, 142, 142, 152, 170, 170, 182, 216, 216, 225, 225, 231, 231, 265, 304, 304, 309, 309, 433, 442, 478, 478, 483, 483, 619, 663], "q = (1/2, 0, 1/2)": [84, 84, 87, 90, 99, 114, 120, 129, 152, 156, 165, 177, 181, 193, 206, 262, 263, 283, 302, 306, 314, 325, 335, 350, 360, 433, 452, 460, 476, 529, 530, 624, 643], "q = (1/2, 1/2, 0)": [90, 91, 96, 104, 104, 104, 114, 137, 142, 144, 146, 154, 166, 182, 188, 237, 257, 263, 272, 299, 304, 371, 372, 394, 394, 425, 426, 432, 461, 527, 528, 671, 681]}, "dispersion_cm-1": {"(ζ, 0, 0)": {"ζ = 0": [0, 0, 0, 69, 69, 101, 108, 132, 137, 142, 142, 165, 184, 185, 193, 200, 220, 221, 229, 229, 264, 304, 309, 309, 392, 409, 427, 478, 478, 483, 576, 619, 628], "ζ = 1/2": [84, 84, 86, 90, 104, 105, 124, 129, 153, 157, 162, 177, 181, 193, 207, 262, 263, 283, 302, 306, 316, 325, 335, 346, 363, 432, 452, 460, 476, 528, 531, 624, 643], "ζ = 1": [43, 43, 45, 45, 81, 93, 102, 102, 142, 142, 152, 170, 170, 182, 216, 216, 225, 225, 231, 231, 265, 304, 304, 309, 309, 433, 442, 478, 478, 483, 483, 619, 663]}, "(ζ, ζ, 0)": {"ζ = 0": [0, 0, 0, 69, 69, 101, 108, 132, 137, 142, 142, 165, 184, 185, 193, 200, 220, 221, 229, 229, 264, 304, 309, 309, 392, 409, 427, 478, 478, 483, 576, 619, 628], "ζ = 1/4": [68, 75, 88, 93, 93, 114, 120, 121, 136, 140, 152, 155, 190, 214, 215, 233, 240, 254, 284, 307, 313, 326, 330, 340, 370, 406, 450, 457, 460, 514, 557, 643, 667], "ζ = 1/2": [90, 91, 96, 104, 104, 104, 114, 137, 142, 144, 146, 154, 166, 182, 188, 237, 257, 263, 272, 299, 304, 371, 372, 394, 394, 425, 426, 432, 461, 527, 528, 671, 681]}, "(0, 0, ζ)": {"ζ = 0": [0, 0, 0, 69, 69, 101, 101, 132, 142, 142, 161, 165, 165, 184, 200, 220, 220, 229, 229, 237, 264, 304, 304, 309, 309, 427, 448, 478, 478, 483, 483, 619, 662], "ζ = 1/2": [23, 23, 45, 61, 61, 102, 102, 120, 142, 142, 155, 167, 167, 183, 210, 218, 218, 230, 230, 234, 264, 304, 304, 309, 309, 429, 446, 478, 478, 483, 483, 619, 662], "ζ = 1": [43, 43, 45, 45, 81, 93, 102, 102, 142, 142, 152, 170, 170, 182, 216, 216, 225, 225, 231, 231, 265, 304, 304, 309, 309, 433, 442, 478, 478, 483, 483, 619, 663]}}, "density_of_states": {"bin_width_cm-1": 40, "percent_of_modes": [0, 4, 15, 12, 10, 7, 7, 8, 7, 4, 4, 7, 2, 4, 1, 2, 4, 0]}, "mean_frequency_cm-1": 276, "mean_frequency_by_element_cm-1": {"Ba": 102, "Sr": 144, "Sc": 310, "O": 345}, "debye_temperature_of_the_mean_frequency_K": 530, "widest_gap_cm-1": 0, "zero_point_energy_meV_per_atom": 51.3, "vibrational_free_energy_meV_per_atom": {"50 K": 51, "100 K": 49, "200 K": 36, "298 K": 14, "600 K": -90, "1000 K": -287}, "vibrational_entropy_J_per_K_mol_atoms": {"50 K": 2.0, "100 K": 7.2, "200 K": 17.1, "298 K": 24.9, "600 K": 40.7, "1000 K": 53.1}, "isochoric_heat_capacity_J_per_K_mol_atoms": {"50 K": 4.5, "100 K": 10.7, "200 K": 17.8, "298 K": 21.0, "600 K": 23.8, "1000 K": 24.5}, "isochoric_specific_heat_at_298_K_J_per_g_K": 0.421, "mean_on_site_force_constant_N_per_m": {"Ba": 102, "Sr": 121, "Sc": 300, "O": 136}, "rms_displacement_along_one_axis_at_298_K_Å": {"Ba": 0.084, "Sr": 0.075, "Sc": 0.067, "O": 0.098}, "rms_displacement_along_one_axis_at_0_K_Å": {"Ba": 0.037, "Sr": 0.038, "Sc": 0.039, "O": 0.063}, "rms_displacement_by_axis_at_298_K_Å": {"Ba": {"c": 0.081, "perpendicular to c": 0.085}, "Sr": {"c": 0.077, "perpendicular to c": 0.075}, "Sc": {"c": 0.071, "perpendicular to c": 0.065}, "O": {"c": 0.105, "perpendicular to c": 0.094}}}, "structure": {"cell": {"a": 4.109, "c": 20.813}, "sites": [["Ba", "4e", 0, 0, 0.1801], ["Sr", "2a", 0, 0, 0], ["Sc", "4e", 0, 0, 0.4031], ["O", "4e", 0, 0, 0.3082], ["O", "8g", 0, 0.5, 0.079]], "relaxed_in": "r²SCAN", "starting_structure": "a calculated one from the Open Quantum Materials Database"}, "ground_state": {"method": "r²SCAN", "program": "dft", "energy_above_hull_meV_per_atom": 0, "magnetic_order": "none"}, "notes_on_the_results": {"notes": ["The zone's boundary is listed only where a wave doubles the cell. The softest mode there has 40% of its kinetic energy on Ba, 24% on Sr, 18% on O and 18% on Sc, and moves the atoms mostly perpendicular to c.", "The spectrum has no gap wider than 6 cm⁻¹."]}, "run_times": {"this_property": ["r²SCAN single point (11 atoms, 256 k-points): 22 s on 4 vCPUs (Intel Xeon).", "r²SCAN single point, 68 runs: from 8 s (11 atoms, 256 k-points) to 91 s (44 atoms, 64 k-points) on 16 vCPUs, summing to 38 min.", "r²SCAN DFPT permittivity and Born charges with their ground state (11 atoms, 64 k-points, further k-points of its own for the field's response): 20 s on 4 vCPUs (AMD EPYC).", "phonopy, phonon spectrum and thermal properties from given force constants (11 atoms): 6 s on 4 vCPUs (Intel Xeon).", "phonopy, phonon density of states from given force constants (11 atoms): 4 s on 4 vCPUs (Intel Xeon).", "phonopy, phonon dispersion from given force constants (11 atoms): 1 s on 4 vCPUs (Intel Xeon).", "Together these used 10 vCPU-hours."]}}